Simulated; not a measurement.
{"formula": "CdAlAsSe", "space_group": "R3m", "property": "point defect", "of": {"defect": "Se on As's site"}, "method": {"name": "HSE06 supercell at one k-point, with the atoms held where r²SCAN+rVV10 left them after a search in PBEsol, and corrected for its size", "program": "VASP 6.6.1, with our DFT code for the band gap and the permittivities, and pydefect 0.10.1 for the correction", "known_error": "This sort of defect wasn't checked systematically, but donors' levels deeper than 0.1 eV were 0.3 eV from measured ones on average, and anion vacancies' 0.5 eV."}, "notes": ["Charges from +1 to −1 were calculated, in a supercell of 48 atoms whose images lie 11.0 Å apart. There, at one mean-value k-point, away from Γ, VASP relaxed nine defect structures with PBEsol, and then, with r²SCAN+rVV10, the best at each charge that the defect held. A relaxation stops, often at its first step in the second functional, once it is predicted to gain under 4 meV more in the first or 8 meV in the second, and that gain is counted. One that runs out of steps may have up to 50 meV left. The size correction (after Kumagai and Oba) uses a static permittivity of 10.0 to 10.5 by axis.", "Only the nearest neighbours are listed, so longer bonds may be left out.", "A shallow level's depth isn't the hybrid's own, since the model takes its mass and permittivity from the study in r²SCAN.", "The remaining notes are on the crystal's structure and ground state.", "The gap in r²SCAN+rVV10 is typically 20 to 30% too narrow, by our tests."], "structure": {"cell": {"a": 4.104, "c": 20.663}, "sites": [["Cd", "3a", 0, 0, 0], ["Al", "3a", 0, 0, 0.4935], ["As", "3a", 0, 0, 0.1254], ["Se", "3a", 0, 0, 0.6105]], "relaxed_in": "r²SCAN+rVV10", "starting_structure": "a calculated one, made by putting other elements into a structure from the Materials Project or the Crystallography Open Database and relaxing it with the learned potential PET-OMat"}, "values": {"host_band_gap_eV": 2.01, "stable_charges": [1, 0], "transition_levels": [{"charges": "+1/0", "above_valence_band_eV": 1.99, "below_conduction_band_eV": 0.02, "kind": "shallow donor"}]}, "ground_state": {"method": "r²SCAN+rVV10", "program": "our DFT code", "energy_above_hull_meV_per_atom": 11, "magnetic_order": "none"}, "notes_on_the_results": {"notes": ["VASP then ran HSE06 on three of the defect's structures and on the perfect cell, with the atoms held. Those are the states that were stable in r²SCAN or might become so, and the hybrid hasn't tested any other charge. The valence-band top is the perfect cell's highest level, moved by r²SCAN's step from its k-point to the true top, and the gap of 2.0 eV is HSE06's by our DFT code.", "As the Fermi level rises through the gap, the defect's charge goes from +1 to 0. (+1/0) is shallow: no deeper state of its electron was found, and a hydrogen-like model with a calculated band mass of 0.13 free-electron masses binds it by roughly 0.017 eV. No negative state was found to be stable in the gap (though the crossing (+1/−1) lies only 0.34 eV inside the conduction band).", "Counting from the valence-band top, the study from r²SCAN+rVV10's energies, in the same gap, has (+1/0) shallow, about 0.017 eV from the conduction-band bottom by a hydrogen-like model.", "At a charge of +1, it has 3 Al at 2.57 Å and 1 Cd at 2.72 Å, where As had 3 Al at 2.48 Å and 1 Cd at 2.59 Å.", "At a charge of −1 the extra electrons spread widely from each of the search's usual starting structures that settled in PBEsol, whose conduction band lies too low. So four distorted starting structures were relaxed again at a k-point where that band lies 0.31 eV higher. The lowest structure that kept those electrons localised was relaxed in r²SCAN+rVV10 at the usual k-point, and kept them there too."]}, "run_times": {"this_property": ["Our DFT code, r²SCAN single point, 2 runs (4 atoms): 6 s (108 k-points) and 7 s (400 k-points) on 4 vCPUs (Intel Xeon 6975P-C).", "Our DFT code, r²SCAN single point with band energies, 3 runs (4 atoms): from 4 s (108 k-points, bands at 3 k-points) to 10 s (108 k-points, bands at 68 k-points) on 4 vCPUs, summing to 21 s.", "Our DFT code, HSE06 single point (4 atoms, 108 k-points): 13 s on 16 vCPUs (AMD EPYC).", "Our DFT code, r²SCAN DFPT Γ-point phonons, permittivity and Born charges with their ground state (4 atoms, 196 k-points, 9×9×9 k-mesh for the density and further k-points of its own for the field's response): 78 s on 4 vCPUs (AMD EPYC).", "pydefect, finite-size charge corrections, 11 runs: 2 to 4 s each on 4 vCPUs, summing to 31 s.", "Its runs, timed or not, include those on the perfect crystal, and the semilocal search for the defect's structures."]}}